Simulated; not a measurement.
{"material": "amorphous Nb₀.₈Hf₀.₂O₂.₄ on 4H-SiC", "family": "amorphous insulators on GaN and silicon carbide", "design": {"channel": "4H-SiC", "host": "Nb", "guest": "Hf", "share": 0.2, "nitrogen": 0}, "what": "one periodic stack of amorphous Nb₀.₈Hf₀.₂O₂.₄ and 4H-SiC(0001), with two interfaces", "formula": "Hf5Nb20C120H24O72Si120", "method": "Quenched from the melt with the learned potential PET-MAD, and partly relaxed in r²SCAN with the channel's inner planes held. The barriers use this stack's line-up, HSE06 edges for the channel, and dielectric-dependent PBE0 edges for the vibrating glass. The channel is two mirrored halves, whose backs are capped with hydrogen and face each other across a gap.", "check_against_measurements": {"summary": "Barriers for holes were compared with 18 photoemission values from three groups, mostly of simple oxides on GaN. A change of insulator within one group's values was 0.63 eV off, against 1.03 eV for predicting no change, but among the metal oxides alone it was hardly better than predicting no change. Barriers for electrons failed the same check (1.6 eV off, no better than no change), and oxynitrides, the interface's own dipole and the other properties are unchecked.", "properties": {"barrier for holes": {"bar": "missed, with an error in a change of 0.63 eV, where 0.5 was allowed and predicting no change gives 1.03", "least_change_taken_as_resolved": "0.65 eV"}}, "failed": {"barrier for electrons": "an error in a change of 1.63 eV, against a bar of 0.50 and 1.60 for predicting no change"}}, "known_limit": "Against 12 measured cases on GaN and SiC, ten of this method's conduction edges were within about 0.8 eV, as often high as low. MgO's was about 3 eV too low, and that of an oxide of Al and Ti 1.5 eV too high. So a change in the barrier for electrons between insulators was no better than predicting none.", "caveats": ["By our own rule, a cell is partly crystallised if its cations' strongest Bragg peak is over half a perfect crystal's. Glassy ones have 0.15 to 0.4 of it, and some lie between.", "The hybrid's gaps of these glasses can miss those of real films by about 2 eV either way. Silica's is 9.9 eV against a measured 8.9 (Afanas'ev and Stesmans, 2000), and MgO's barriers on GaN are 2.3 eV for holes and 0.1 for electrons, against a measured 1.2 and 2.8 (Supardan and colleagues, 2019)."], "quench_ps": 13.8, "partly_crystallised": false, "strongest_bragg_peak_of_the_cations": 0.409, "barriers_ev": {"electrons": -0.136, "holes": 2.138}, "r2scan_gap_at_one_k_point_ev": 1.822, "largest_force_left_ev_angstrom": 0.118, "structure_from_learned_potential": {"lattice_angstrom": [[9.228, 5.328, 0.0], [-9.228, 5.328, 0.0], [0.0, 0.0, 49.162]], "sites_fractional": [["Si", 0.9977, 0.4954, 0.5576], ["Si", 0.1614, 0.8277, 0.5557], ["Si", 0.9979, 0.9949, 0.5585], ["Si", 0.1676, 0.3351, 0.5585], ["Si", 0.3323, 0.6735, 0.5584], ["Si", 0.3319, 0.165, 0.5564], ["Si", 0.5045, 0.5034, 0.5577], ["Si", 0.6674, 0.8358, 0.5568], ["Si", 0.4972, 0.9987, 0.5557], ["Si", 0.6663, 0.3305, 0.5572], ["Si", 0.8319, 0.6644, 0.5591], ["Si", 0.8337, 0.1635, 0.5568], ["C", 0.1634, 0.6627, 0.5442], ["C", 0.3295, 0.9972, 0.5438], ["C", 0.1647, 0.1654, 0.5458], ["C", 0.3352, 0.5036, 0.5465], ["C", 0.5, 0.8338, 0.5442], ["C", 0.5, 0.3334, 0.5447], ["C", 0.6689, 0.6685, 0.5449], ["C", 0.8353, 0.9995, 0.5443], ["C", 0.6668, 0.165, 0.5445], ["C", 0.8316, 0.4985, 0.5454], ["C", 0.9965, 0.8299, 0.5447], ["C", 0.9998, 0.3309, 0.5443], ["Si", 0.166, 0.6655, 0.5061], ["Si", 0.3324, 0.9994, 0.5057], ["Si", 0.1657, 0.1663, 0.5067], ["Si", 0.3336, 0.5009, 0.507], ["Si", 0.4999, 0.8331, 0.506], ["Si", 0.5002, 0.3337, 0.5063], ["Si", 0.6674, 0.667, 0.5064], ["Si", 0.8341, 0.0001, 0.5061], ["Si", 0.6671, 0.1666, 0.5061], ["Si", 0.833, 0.5, 0.5066], ["Si", 0.9987, 0.8325, 0.5063], ["Si", 0.0, 0.3328, 0.5063], ["C", 0.1667, 0.5, 0.4935], ["C", 0.3333, 0.8333, 0.4935], ["C", 0.1667, 1.0, 0.4935], ["C", 0.3333, 0.3333, 0.4935], ["C", 0.5, 0.6667, 0.4935], ["C", 0.5, 0.1667, 0.4935], ["C", 0.6667, 0.5, 0.4935], ["C", 0.8333, 0.8333, 0.4935], ["C", 0.6667, 1.0, 0.4935], ["C", 0.8333, 0.3333, 0.4935], ["C", 0.0, 0.6667, 0.4935], ["C", 0.0, 0.1667, 0.4935], ["Si", 0.1667, 0.5, 0.455], ["Si", 0.3333, 0.8333, 0.455], ["Si", 0.1667, 1.0, 0.455], ["Si", 0.3333, 0.3333, 0.455], ["Si", 0.5, 0.6667, 0.455], ["Si", 0.5, 0.1667, 0.455], ["Si", 0.6667, 0.5, 0.455], ["Si", 0.8333, 0.8333, 0.455], ["Si", 0.6667, 1.0, 0.455], ["Si", 0.8333, 0.3333, 0.455], ["Si", 0.0, 0.6667, 0.455], ["Si", 0.0, 0.1667, 0.455], ["C", 0.1667, 0.6667, 0.4422], ["C", 0.3333, 0.0, 0.4422], ["C", 0.1667, 0.1667, 0.4422], ["C", 0.3333, 0.5, 0.4422], ["C", 0.5, 0.8333, 0.4422], ["C", 0.5, 0.3333, 0.4422], ["C", 0.6667, 0.6667, 0.4422], ["C", 0.8333, 0.0, 0.4422], ["C", 0.6667, 0.1667, 0.4422], ["C", 0.8333, 0.5, 0.4422], ["C", 0.0, 0.8333, 0.4422], ["C", 0.0, 0.3333, 0.4422], ["Si", 0.1667, 0.6667, 0.4038], ["Si", 0.3333, 0.0, 0.4038], ["Si", 0.1667, 0.1667, 0.4038], ["Si", 0.3333, 0.5, 0.4038], ["Si", 0.5, 0.8333, 0.4038], ["Si", 0.5, 0.3333, 0.4038], ["Si", 0.6667, 0.6667, 0.4038], ["Si", 0.8333, 0.0, 0.4038], ["Si", 0.6667, 0.1667, 0.4038], ["Si", 0.8333, 0.5, 0.4038], ["Si", 0.0, 0.8333, 0.4038], ["Si", 0.0, 0.3333, 0.4038], ["C", 1.0, 0.5, 0.3911], ["C", 0.1667, 0.8333, 0.3911], ["C", 0.0, 0.0, 0.3911], ["C", 0.1667, 0.3333, 0.3911], ["C", 0.3333, 0.6667, 0.3911], ["C", 0.3333, 0.1667, 0.3911], ["C", 0.5, 0.5, 0.3911], ["C", 0.6667, 0.8333, 0.3911], ["C", 0.5, 1.0, 0.3911], ["C", 0.6667, 0.3333, 0.3911], ["C", 0.8333, 0.6667, 0.3911], ["C", 0.8333, 0.1667, 0.3911], ["Si", 1.0, 0.5, 0.3526], ["Si", 0.1667, 0.8333, 0.3526], ["Si", 0.0, 0.0, 0.3526], ["Si", 0.1667, 0.3333, 0.3526], ["Si", 0.3333, 0.6667, 0.3526], ["Si", 0.3333, 0.1667, 0.3526], ["Si", 0.5, 0.5, 0.3526], ["Si", 0.6667, 0.8333, 0.3526], ["Si", 0.5, 1.0, 0.3526], ["Si", 0.6667, 0.3333, 0.3526], ["Si", 0.8333, 0.6667, 0.3526], ["Si", 0.8333, 0.1667, 0.3526], ["C", 0.1667, 0.6667, 0.3397], ["C", 0.3333, 0.0, 0.3397], ["C", 0.1667, 0.1667, 0.3397], ["C", 0.3333, 0.5, 0.3397], ["C", 0.5, 0.8333, 0.3397], ["C", 0.5, 0.3333, 0.3397], ["C", 0.6667, 0.6667, 0.3397], ["C", 0.8333, 0.0, 0.3397], ["C", 0.6667, 0.1667, 0.3397], ["C", 0.8333, 0.5, 0.3397], ["C", 0.0, 0.8333, 0.3397], ["C", 0.0, 0.3333, 0.3397], ["H", 0.1667, 0.6667, 0.318], ["H", 0.3333, 0.0, 0.318], ["H", 0.1667, 0.1667, 0.318], ["H", 0.3333, 0.5, 0.318], ["H", 0.5, 0.8333, 0.318], ["H", 0.5, 0.3333, 0.318], ["H", 0.6667, 0.6667, 0.318], ["H", 0.8333, 0.0, 0.318], ["H", 0.6667, 0.1667, 0.318], ["H", 0.8333, 0.5, 0.318], ["H", 0.0, 0.8333, 0.318], ["H", 0.0, 0.3333, 0.318], ["Si", 0.003, 0.5024, 0.001], ["Si", 0.1684, 0.8333, 0.9987], ["Si", 0.005, 0.0035, 0.0001], ["Si", 0.167, 0.3334, 0.0014], ["Si", 0.3313, 0.6684, 0.9981], ["Si", 0.3352, 0.1705, 0.0005], ["Si", 0.5028, 0.5024, 0.0005], ["Si", 0.6682, 0.8344, 0.9987], ["Si", 0.5049, 0.0045, 0.9997], ["Si", 0.6666, 0.3356, 0.0003], ["Si", 0.8337, 0.6716, 0.998], ["Si", 0.835, 0.1709, 0.0011], ["C", 0.1683, 0.6693, 0.0129], ["C", 0.3348, 0.0014, 0.0117], ["C", 0.1691, 0.1688, 0.0138], ["C", 0.3344, 0.5031, 0.0119], ["C", 0.5003, 0.8343, 0.0114], ["C", 0.5011, 0.3352, 0.0134], ["C", 0.6682, 0.6693, 0.0128], ["C", 0.8353, 0.0021, 0.012], ["C", 0.6685, 0.17, 0.0135], ["C", 0.8347, 0.5037, 0.0117], ["C", 0.0025, 0.8348, 0.0119], ["C", 0.0017, 0.3355, 0.0138], ["Si", 0.1672, 0.6675, 0.0511], ["Si", 0.3333, 0.9999, 0.0507], ["Si", 0.1671, 0.1669, 0.0516], ["Si", 0.3337, 0.5011, 0.0508], ["Si", 0.4998, 0.8331, 0.0505], ["Si", 0.5002, 0.3336, 0.0514], ["Si", 0.6672, 0.6673, 0.0509], ["Si", 0.8335, 1.0, 0.0508], ["Si", 0.6668, 0.1672, 0.0515], ["Si", 0.8334, 0.501, 0.0507], ["Si", 0.0003, 0.8332, 0.0506], ["Si", 0.0002, 0.3336, 0.0517], ["C", 0.1667, 0.5, 0.0639], ["C", 0.3333, 0.8333, 0.0639], ["C", 0.1667, 1.0, 0.0639], ["C", 0.3333, 0.3333, 0.0639], ["C", 0.5, 0.6667, 0.0639], ["C", 0.5, 0.1667, 0.0639], ["C", 0.6667, 0.5, 0.0639], ["C", 0.8333, 0.8333, 0.0639], ["C", 0.6667, 1.0, 0.0639], ["C", 0.8333, 0.3333, 0.0639], ["C", 0.0, 0.6667, 0.0639], ["C", 0.0, 0.1667, 0.0639], ["Si", 0.1667, 0.5, 0.1024], ["Si", 0.3333, 0.8333, 0.1024], ["Si", 0.1667, 1.0, 0.1024], ["Si", 0.3333, 0.3333, 0.1024], ["Si", 0.5, 0.6667, 0.1024], ["Si", 0.5, 0.1667, 0.1024], ["Si", 0.6667, 0.5, 0.1024], ["Si", 0.8333, 0.8333, 0.1024], ["Si", 0.6667, 1.0, 0.1024], ["Si", 0.8333, 0.3333, 0.1024], ["Si", 0.0, 0.6667, 0.1024], ["Si", 0.0, 0.1667, 0.1024], ["C", 0.1667, 0.6667, 0.1153], ["C", 0.3333, 0.0, 0.1153], ["C", 0.1667, 0.1667, 0.1153], ["C", 0.3333, 0.5, 0.1153], ["C", 0.5, 0.8333, 0.1153], ["C", 0.5, 0.3333, 0.1153], ["C", 0.6667, 0.6667, 0.1153], ["C", 0.8333, 0.0, 0.1153], ["C", 0.6667, 0.1667, 0.1153], ["C", 0.8333, 0.5, 0.1153], ["C", 0.0, 0.8333, 0.1153], ["C", 0.0, 0.3333, 0.1153], ["Si", 0.1667, 0.6667, 0.1537], ["Si", 0.3333, 0.0, 0.1537], ["Si", 0.1667, 0.1667, 0.1537], ["Si", 0.3333, 0.5, 0.1537], ["Si", 0.5, 0.8333, 0.1537], ["Si", 0.5, 0.3333, 0.1537], ["Si", 0.6667, 0.6667, 0.1537], ["Si", 0.8333, 0.0, 0.1537], ["Si", 0.6667, 0.1667, 0.1537], ["Si", 0.8333, 0.5, 0.1537], ["Si", 0.0, 0.8333, 0.1537], ["Si", 0.0, 0.3333, 0.1537], ["C", 1.0, 0.5, 0.1663], ["C", 0.1667, 0.8333, 0.1663], ["C", 0.0, 0.0, 0.1663], ["C", 0.1667, 0.3333, 0.1663], ["C", 0.3333, 0.6667, 0.1663], ["C", 0.3333, 0.1667, 0.1663], ["C", 0.5, 0.5, 0.1663], ["C", 0.6667, 0.8333, 0.1663], ["C", 0.5, 1.0, 0.1663], ["C", 0.6667, 0.3333, 0.1663], ["C", 0.8333, 0.6667, 0.1663], ["C", 0.8333, 0.1667, 0.1663], ["Si", 1.0, 0.5, 0.2049], ["Si", 0.1667, 0.8333, 0.2049], ["Si", 0.0, 0.0, 0.2049], ["Si", 0.1667, 0.3333, 0.2049], ["Si", 0.3333, 0.6667, 0.2049], ["Si", 0.3333, 0.1667, 0.2049], ["Si", 0.5, 0.5, 0.2049], ["Si", 0.6667, 0.8333, 0.2049], ["Si", 0.5, 1.0, 0.2049], ["Si", 0.6667, 0.3333, 0.2049], ["Si", 0.8333, 0.6667, 0.2049], ["Si", 0.8333, 0.1667, 0.2049], ["C", 0.1667, 0.6667, 0.2177], ["C", 0.3333, 0.0, 0.2177], ["C", 0.1667, 0.1667, 0.2177], ["C", 0.3333, 0.5, 0.2177], ["C", 0.5, 0.8333, 0.2177], ["C", 0.5, 0.3333, 0.2177], ["C", 0.6667, 0.6667, 0.2177], ["C", 0.8333, 0.0, 0.2177], ["C", 0.6667, 0.1667, 0.2177], ["C", 0.8333, 0.5, 0.2177], ["C", 0.0, 0.8333, 0.2177], ["C", 0.0, 0.3333, 0.2177], ["H", 0.1667, 0.6667, 0.2395], ["H", 0.3333, 0.0, 0.2395], ["H", 0.1667, 0.1667, 0.2395], ["H", 0.3333, 0.5, 0.2395], ["H", 0.5, 0.8333, 0.2395], ["H", 0.5, 0.3333, 0.2395], ["H", 0.6667, 0.6667, 0.2395], ["H", 0.8333, 0.0, 0.2395], ["H", 0.6667, 0.1667, 0.2395], ["H", 0.8333, 0.5, 0.2395], ["H", 0.0, 0.8333, 0.2395], ["H", 0.0, 0.3333, 0.2395], ["Nb", 0.5181, 0.3709, 0.939], ["Nb", 0.4213, 0.0415, 0.7056], ["O", 0.6789, 0.9483, 0.6444], ["O", 0.5705, 0.5194, 0.8641], ["O", 0.3362, 0.3117, 0.9237], ["O", 0.6208, 0.4969, 0.7272], ["O", 0.8335, 0.6619, 0.5928], ["Nb", 0.6701, 0.6936, 0.7251], ["O", 0.8287, 0.6841, 0.9653], ["O", 0.7107, 0.4361, 0.8228], ["O", 0.0241, 0.1844, 0.9243], ["O", 0.5282, 0.0257, 0.9667], ["O", 0.812, 0.3972, 0.6999], ["O", 0.0285, 0.9056, 0.6627], ["O", 0.0088, 0.6662, 0.6363], ["O", 0.6566, 0.3129, 0.5909], ["O", 0.9641, 0.1387, 0.6332], ["O", 0.5635, 0.7142, 0.6968], ["O", 0.5145, 0.363, 0.6333], ["Nb", 0.0165, 0.3495, 0.9439], ["O", 0.8868, 0.7305, 0.8615], ["Nb", 0.1719, 0.1383, 0.9401], ["Nb", 0.6602, 0.1614, 0.9404], ["O", 0.1734, 0.0075, 0.9179], ["O", 0.0304, 0.6703, 0.6904], ["Nb", 0.018, 0.821, 0.621], ["O", 0.0182, 0.4982, 0.9677], ["Nb", 0.4938, 0.2059, 0.6145], ["O", 0.6774, 0.8543, 0.5897], ["O", 0.5268, 0.1017, 0.7362], ["O", 0.6325, 0.7494, 0.7549], ["O", 0.7517, 0.531, 0.6529], ["O", 0.7941, 0.4376, 0.881], ["Nb", 0.5481, 0.8752, 0.8914], ["Nb", 0.4015, 0.9727, 0.851], ["O", 0.544, 0.2167, 0.9225], ["O", 0.8775, 0.8814, 0.9114], ["O", 0.3314, 0.7132, 0.5905], ["Nb", 0.657, 0.262, 0.8034], ["Hf", 0.5178, 0.7953, 0.6647], ["O", 0.3341, 0.1831, 0.9671], ["O", 0.3411, 0.7553, 0.6433], ["Nb", 0.7352, 0.5375, 0.8563], ["O", 0.4834, 0.0611, 0.6362], ["Nb", 0.816, 0.9711, 0.6184], ["O", 0.4807, 0.0933, 0.8193], ["O", 0.8221, 0.8006, 0.6311], ["O", 0.0596, 0.6958, 0.909], ["Nb", 0.2091, 0.7181, 0.9365], ["Nb", 0.0378, 0.8461, 0.6959], ["Nb", 0.6434, 0.5745, 0.6237], ["O", 0.4272, 0.8107, 0.8588], ["O", 0.0772, 0.5583, 0.8585], ["O", 0.6749, 0.3283, 0.7668], ["Hf", 0.6498, 0.3297, 0.7269], ["O", 0.6735, 0.8322, 0.9658], ["O", 0.176, 0.8231, 0.965], ["O", 0.5326, 0.5189, 0.5906], ["O", 0.8787, 0.8172, 0.7167], ["O", 0.0326, 0.0467, 0.8718], ["O", 0.2167, 0.9261, 0.862], ["O", 0.9858, 0.9724, 0.5919], ["O", 0.1628, 0.3411, 0.5916], ["O", 0.9541, 0.3949, 0.6487], ["O", 0.5099, 0.4968, 0.9674], ["O", 0.5661, 0.7388, 0.9101], ["Hf", 0.0421, 0.8617, 0.8868], ["O", 0.1517, 0.8172, 0.5893], ["O", 0.4831, 0.0036, 0.5889], ["O", 0.5413, 0.6383, 0.6415], ["O", 0.2175, 0.9701, 0.7123], ["O", 0.2202, 0.9438, 0.6302], ["O", 0.9903, 0.4743, 0.5903], ["O", 0.8371, 0.192, 0.9678], ["O", 0.9471, 0.2679, 0.8794], ["O", 0.6526, 0.3277, 0.9669], ["Nb", 0.982, 0.465, 0.8865], ["Nb", 0.3341, 0.8646, 0.6151], ["O", 0.3412, 0.1652, 0.5899], ["O", 0.65, 0.5312, 0.9211], ["O", 0.7266, 0.9546, 0.8711], ["Nb", 0.9029, 0.0764, 0.8892], ["Hf", 0.7253, 0.7378, 0.9362], ["Hf", 0.9989, 0.3235, 0.6135], ["O", 0.3653, 0.8329, 0.9164], ["O", 0.3128, 0.669, 0.9649], ["O", 0.507, 0.228, 0.6937], ["O", 0.6871, 0.0362, 0.9176], ["Nb", 0.8962, 0.5058, 0.6679], ["O", 0.0306, 0.0178, 0.9673], ["O", 0.8495, 0.3234, 0.926], ["O", 0.5226, 0.0631, 0.8781], ["O", 0.7923, 0.2234, 0.808], ["O", 0.1507, 0.32, 0.9679], ["O", 0.4659, 0.9144, 0.6889], ["O", 0.8393, 0.1566, 0.5908], ["O", 0.1329, 0.5054, 0.9194]]}, "structure_after_r2scan": {"lattice_angstrom": [[9.228, 5.328, 0.0], [-9.228, 5.328, 0.0], [0.0, 0.0, 49.162]], "sites_fractional": [["Si", 0.9967, 0.4944, 0.5576], ["Si", 0.1611, 0.8271, 0.5556], ["Si", 0.9966, 0.9938, 0.5585], ["Si", 0.1663, 0.3339, 0.5587], ["Si", 0.3311, 0.6726, 0.5584], ["Si", 0.3309, 0.1645, 0.5567], ["Si", 0.5033, 0.5028, 0.5579], ["Si", 0.6658, 0.8353, 0.5568], ["Si", 0.4959, 0.9978, 0.5559], ["Si", 0.6657, 0.3298, 0.5571], ["Si", 0.8314, 0.6632, 0.5587], ["Si", 0.8321, 0.1626, 0.5568], ["C", 0.1625, 0.6619, 0.5442], ["C", 0.3289, 0.9971, 0.5439], ["C", 0.1639, 0.1648, 0.546], ["C", 0.3341, 0.5026, 0.5467], ["C", 0.4988, 0.8332, 0.5442], ["C", 0.4992, 0.3328, 0.545], ["C", 0.6677, 0.668, 0.545], ["C", 0.8342, 0.9988, 0.5444], ["C", 0.6656, 0.164, 0.5446], ["C", 0.8309, 0.4974, 0.5452], ["C", 0.9964, 0.8297, 0.5447], ["C", 0.9988, 0.3299, 0.5444], ["Si", 0.1658, 0.6652, 0.5061], ["Si", 0.3323, 0.9994, 0.5058], ["Si", 0.1656, 0.1661, 0.5068], ["Si", 0.3334, 0.5008, 0.5071], ["Si", 0.4996, 0.833, 0.5061], ["Si", 0.5, 0.3336, 0.5063], ["Si", 0.6672, 0.667, 0.5065], ["Si", 0.834, 1.0, 0.5062], ["Si", 0.6668, 0.1662, 0.5061], ["Si", 0.8329, 0.4997, 0.5065], ["Si", 0.9988, 0.8324, 0.5063], ["Si", 0.9999, 0.3325, 0.5063], ["C", 0.1667, 0.5, 0.4935], ["C", 0.3333, 0.8333, 0.4935], ["C", 0.1667, 1.0, 0.4935], ["C", 0.3333, 0.3333, 0.4935], ["C", 0.5, 0.6667, 0.4935], ["C", 0.5, 0.1667, 0.4935], ["C", 0.6667, 0.5, 0.4935], ["C", 0.8333, 0.8333, 0.4935], ["C", 0.6667, 1.0, 0.4935], ["C", 0.8333, 0.3333, 0.4935], ["C", 0.0, 0.6667, 0.4935], ["C", 0.0, 0.1667, 0.4935], ["Si", 0.1667, 0.5, 0.455], ["Si", 0.3333, 0.8333, 0.455], ["Si", 0.1667, 1.0, 0.455], ["Si", 0.3333, 0.3333, 0.455], ["Si", 0.5, 0.6667, 0.455], ["Si", 0.5, 0.1667, 0.455], ["Si", 0.6667, 0.5, 0.455], ["Si", 0.8333, 0.8333, 0.455], ["Si", 0.6667, 1.0, 0.455], ["Si", 0.8333, 0.3333, 0.455], ["Si", 0.0, 0.6667, 0.455], ["Si", 0.0, 0.1667, 0.455], ["C", 0.1667, 0.6667, 0.4422], ["C", 0.3333, 0.0, 0.4422], ["C", 0.1667, 0.1667, 0.4422], ["C", 0.3333, 0.5, 0.4422], ["C", 0.5, 0.8333, 0.4422], ["C", 0.5, 0.3333, 0.4422], ["C", 0.6667, 0.6667, 0.4422], ["C", 0.8333, 0.0, 0.4422], ["C", 0.6667, 0.1667, 0.4422], ["C", 0.8333, 0.5, 0.4422], ["C", 0.0, 0.8333, 0.4422], ["C", 0.0, 0.3333, 0.4422], ["Si", 0.1667, 0.6667, 0.4038], ["Si", 0.3333, 0.0, 0.4038], ["Si", 0.1667, 0.1667, 0.4038], ["Si", 0.3333, 0.5, 0.4038], ["Si", 0.5, 0.8333, 0.4038], ["Si", 0.5, 0.3333, 0.4038], ["Si", 0.6667, 0.6667, 0.4038], ["Si", 0.8333, 0.0, 0.4038], ["Si", 0.6667, 0.1667, 0.4038], ["Si", 0.8333, 0.5, 0.4038], ["Si", 0.0, 0.8333, 0.4038], ["Si", 0.0, 0.3333, 0.4038], ["C", 1.0, 0.5, 0.3911], ["C", 0.1667, 0.8333, 0.3911], ["C", 0.0, 0.0, 0.3911], ["C", 0.1667, 0.3333, 0.3911], ["C", 0.3333, 0.6667, 0.3911], ["C", 0.3333, 0.1667, 0.3911], ["C", 0.5, 0.5, 0.3911], ["C", 0.6667, 0.8333, 0.3911], ["C", 0.5, 1.0, 0.3911], ["C", 0.6667, 0.3333, 0.3911], ["C", 0.8333, 0.6667, 0.3911], ["C", 0.8333, 0.1667, 0.3911], ["Si", 1.0, 0.5, 0.3526], ["Si", 0.1667, 0.8333, 0.3526], ["Si", 0.0, 0.0, 0.3526], ["Si", 0.1667, 0.3333, 0.3526], ["Si", 0.3333, 0.6667, 0.3526], ["Si", 0.3333, 0.1667, 0.3526], ["Si", 0.5, 0.5, 0.3526], ["Si", 0.6667, 0.8333, 0.3526], ["Si", 0.5, 1.0, 0.3526], ["Si", 0.6667, 0.3333, 0.3526], ["Si", 0.8333, 0.6667, 0.3526], ["Si", 0.8333, 0.1667, 0.3526], ["C", 0.1667, 0.6667, 0.3397], ["C", 0.3333, 0.0, 0.3397], ["C", 0.1667, 0.1667, 0.3397], ["C", 0.3333, 0.5, 0.3397], ["C", 0.5, 0.8333, 0.3397], ["C", 0.5, 0.3333, 0.3397], ["C", 0.6667, 0.6667, 0.3397], ["C", 0.8333, 0.0, 0.3397], ["C", 0.6667, 0.1667, 0.3397], ["C", 0.8333, 0.5, 0.3397], ["C", 0.0, 0.8333, 0.3397], ["C", 0.0, 0.3333, 0.3397], ["H", 0.1667, 0.6667, 0.318], ["H", 0.3333, 0.0, 0.318], ["H", 0.1667, 0.1667, 0.318], ["H", 0.3333, 0.5, 0.318], ["H", 0.5, 0.8333, 0.318], ["H", 0.5, 0.3333, 0.318], ["H", 0.6667, 0.6667, 0.318], ["H", 0.8333, 0.0, 0.318], ["H", 0.6667, 0.1667, 0.318], ["H", 0.8333, 0.5, 0.318], ["H", 0.0, 0.8333, 0.318], ["H", 0.0, 0.3333, 0.318], ["Si", 0.0026, 0.5015, 0.001], ["Si", 0.1677, 0.8319, 0.999], ["Si", 0.0045, 0.0023, 0.0003], ["Si", 0.1664, 0.3323, 0.0015], ["Si", 0.3311, 0.667, 0.9983], ["Si", 0.3344, 0.1694, 0.0007], ["Si", 0.5024, 0.5013, 0.0007], ["Si", 0.6677, 0.8331, 0.9988], ["Si", 0.5041, 0.0031, 0.0001], ["Si", 0.666, 0.3347, 0.0003], ["Si", 0.8335, 0.6705, 0.9984], ["Si", 0.834, 0.1695, 0.0013], ["C", 0.1678, 0.6681, 0.013], ["C", 0.3343, 0.0005, 0.0117], ["C", 0.1685, 0.1679, 0.0138], ["C", 0.3341, 0.5018, 0.0119], ["C", 0.5002, 0.8334, 0.0115], ["C", 0.5006, 0.3342, 0.0134], ["C", 0.6678, 0.6683, 0.0129], ["C", 0.835, 0.0012, 0.0119], ["C", 0.6678, 0.1692, 0.0135], ["C", 0.8344, 0.5025, 0.0116], ["C", 0.0022, 0.8339, 0.012], ["C", 0.001, 0.3345, 0.0138], ["Si", 0.167, 0.6672, 0.0511], ["Si", 0.3332, 0.9997, 0.0508], ["Si", 0.167, 0.1668, 0.0516], ["Si", 0.3336, 0.5008, 0.0509], ["Si", 0.4997, 0.8328, 0.0505], ["Si", 0.5001, 0.3334, 0.0514], ["Si", 0.667, 0.6671, 0.0509], ["Si", 0.8334, 0.9998, 0.0508], ["Si", 0.6667, 0.1671, 0.0515], ["Si", 0.8334, 0.5007, 0.0507], ["Si", 0.0003, 0.833, 0.0507], ["Si", 0.0, 0.3334, 0.0517], ["C", 0.1667, 0.5, 0.0639], ["C", 0.3333, 0.8333, 0.0639], ["C", 0.1667, 1.0, 0.0639], ["C", 0.3333, 0.3333, 0.0639], ["C", 0.5, 0.6667, 0.0639], ["C", 0.5, 0.1667, 0.0639], ["C", 0.6667, 0.5, 0.0639], ["C", 0.8333, 0.8333, 0.0639], ["C", 0.6667, 1.0, 0.0639], ["C", 0.8333, 0.3333, 0.0639], ["C", 0.0, 0.6667, 0.0639], ["C", 0.0, 0.1667, 0.0639], ["Si", 0.1667, 0.5, 0.1024], ["Si", 0.3333, 0.8333, 0.1024], ["Si", 0.1667, 1.0, 0.1024], ["Si", 0.3333, 0.3333, 0.1024], ["Si", 0.5, 0.6667, 0.1024], ["Si", 0.5, 0.1667, 0.1024], ["Si", 0.6667, 0.5, 0.1024], ["Si", 0.8333, 0.8333, 0.1024], ["Si", 0.6667, 1.0, 0.1024], ["Si", 0.8333, 0.3333, 0.1024], ["Si", 0.0, 0.6667, 0.1024], ["Si", 0.0, 0.1667, 0.1024], ["C", 0.1667, 0.6667, 0.1153], ["C", 0.3333, 0.0, 0.1153], ["C", 0.1667, 0.1667, 0.1153], ["C", 0.3333, 0.5, 0.1153], ["C", 0.5, 0.8333, 0.1153], ["C", 0.5, 0.3333, 0.1153], ["C", 0.6667, 0.6667, 0.1153], ["C", 0.8333, 0.0, 0.1153], ["C", 0.6667, 0.1667, 0.1153], ["C", 0.8333, 0.5, 0.1153], ["C", 0.0, 0.8333, 0.1153], ["C", 0.0, 0.3333, 0.1153], ["Si", 0.1667, 0.6667, 0.1537], ["Si", 0.3333, 0.0, 0.1537], ["Si", 0.1667, 0.1667, 0.1537], ["Si", 0.3333, 0.5, 0.1537], ["Si", 0.5, 0.8333, 0.1537], ["Si", 0.5, 0.3333, 0.1537], ["Si", 0.6667, 0.6667, 0.1537], ["Si", 0.8333, 0.0, 0.1537], ["Si", 0.6667, 0.1667, 0.1537], ["Si", 0.8333, 0.5, 0.1537], ["Si", 0.0, 0.8333, 0.1537], ["Si", 0.0, 0.3333, 0.1537], ["C", 1.0, 0.5, 0.1663], ["C", 0.1667, 0.8333, 0.1663], ["C", 0.0, 0.0, 0.1663], ["C", 0.1667, 0.3333, 0.1663], ["C", 0.3333, 0.6667, 0.1663], ["C", 0.3333, 0.1667, 0.1663], ["C", 0.5, 0.5, 0.1663], ["C", 0.6667, 0.8333, 0.1663], ["C", 0.5, 1.0, 0.1663], ["C", 0.6667, 0.3333, 0.1663], ["C", 0.8333, 0.6667, 0.1663], ["C", 0.8333, 0.1667, 0.1663], ["Si", 1.0, 0.5, 0.2049], ["Si", 0.1667, 0.8333, 0.2049], ["Si", 0.0, 0.0, 0.2049], ["Si", 0.1667, 0.3333, 0.2049], ["Si", 0.3333, 0.6667, 0.2049], ["Si", 0.3333, 0.1667, 0.2049], ["Si", 0.5, 0.5, 0.2049], ["Si", 0.6667, 0.8333, 0.2049], ["Si", 0.5, 1.0, 0.2049], ["Si", 0.6667, 0.3333, 0.2049], ["Si", 0.8333, 0.6667, 0.2049], ["Si", 0.8333, 0.1667, 0.2049], ["C", 0.1667, 0.6667, 0.2177], ["C", 0.3333, 0.0, 0.2177], ["C", 0.1667, 0.1667, 0.2177], ["C", 0.3333, 0.5, 0.2177], ["C", 0.5, 0.8333, 0.2177], ["C", 0.5, 0.3333, 0.2177], ["C", 0.6667, 0.6667, 0.2177], ["C", 0.8333, 0.0, 0.2177], ["C", 0.6667, 0.1667, 0.2177], ["C", 0.8333, 0.5, 0.2177], ["C", 0.0, 0.8333, 0.2177], ["C", 0.0, 0.3333, 0.2177], ["H", 0.1667, 0.6667, 0.2395], ["H", 0.3333, 0.0, 0.2395], ["H", 0.1667, 0.1667, 0.2395], ["H", 0.3333, 0.5, 0.2395], ["H", 0.5, 0.8333, 0.2395], ["H", 0.5, 0.3333, 0.2395], ["H", 0.6667, 0.6667, 0.2395], ["H", 0.8333, 0.0, 0.2395], ["H", 0.6667, 0.1667, 0.2395], ["H", 0.8333, 0.5, 0.2395], ["H", 0.0, 0.8333, 0.2395], ["H", 0.0, 0.3333, 0.2395], ["Nb", 0.5164, 0.3694, 0.9392], ["Nb", 0.4224, 0.0504, 0.7034], ["O", 0.6764, 0.9406, 0.6451], ["O", 0.5763, 0.5176, 0.8641], ["O", 0.334, 0.3108, 0.9241], ["O", 0.6189, 0.4896, 0.7307], ["O", 0.8338, 0.6598, 0.5923], ["Nb", 0.6663, 0.6853, 0.7252], ["O", 0.8292, 0.6821, 0.9655], ["O", 0.7096, 0.4295, 0.8218], ["O", 0.022, 0.1807, 0.9244], ["O", 0.5261, 0.0232, 0.9669], ["O", 0.82, 0.4031, 0.7017], ["O", 0.0189, 0.9039, 0.6603], ["O", 0.9982, 0.6592, 0.6354], ["O", 0.6573, 0.312, 0.5908], ["O", 0.9599, 0.1361, 0.6332], ["O", 0.5541, 0.7014, 0.6975], ["O", 0.518, 0.3603, 0.6333], ["Nb", 0.0115, 0.3434, 0.9442], ["O", 0.8899, 0.7268, 0.8615], ["Nb", 0.1707, 0.1361, 0.9404], ["Nb", 0.656, 0.1586, 0.9407], ["O", 0.1727, 0.0048, 0.9183], ["O", 0.034, 0.6759, 0.6885], ["Nb", 0.0126, 0.8146, 0.6199], ["O", 0.0178, 0.4963, 0.9676], ["Nb", 0.4941, 0.2028, 0.6139], ["O", 0.6729, 0.8546, 0.5897], ["O", 0.5031, 0.1066, 0.7366], ["O", 0.6365, 0.7521, 0.7545], ["O", 0.7473, 0.5328, 0.6552], ["O", 0.7929, 0.4333, 0.881], ["Nb", 0.544, 0.8697, 0.8923], ["Nb", 0.4026, 0.9685, 0.8508], ["O", 0.5377, 0.2114, 0.9228], ["O", 0.8778, 0.8788, 0.9114], ["O", 0.331, 0.7105, 0.5907], ["Nb", 0.6712, 0.2562, 0.804], ["Hf", 0.5149, 0.7928, 0.666], ["O", 0.3326, 0.1811, 0.9672], ["O", 0.3409, 0.7535, 0.6442], ["Nb", 0.7392, 0.5342, 0.8556], ["O", 0.4815, 0.0594, 0.6366], ["Nb", 0.8122, 0.9686, 0.6182], ["O", 0.4924, 0.0902, 0.8194], ["O", 0.8139, 0.7936, 0.6303], ["O", 0.058, 0.6928, 0.9095], ["Nb", 0.2057, 0.7118, 0.9373], ["Nb", 0.034, 0.8482, 0.6936], ["Nb", 0.6394, 0.5721, 0.6241], ["O", 0.4266, 0.8073, 0.8591], ["O", 0.074, 0.5543, 0.8585], ["O", 0.7036, 0.3134, 0.7664], ["Hf", 0.6545, 0.328, 0.7282], ["O", 0.6736, 0.8302, 0.9659], ["O", 0.1741, 0.8197, 0.9651], ["O", 0.5309, 0.5188, 0.591], ["O", 0.871, 0.8066, 0.7147], ["O", 0.0333, 0.0431, 0.8716], ["O", 0.2171, 0.9219, 0.8619], ["O", 0.9823, 0.9703, 0.592], ["O", 0.1597, 0.3378, 0.5919], ["O", 0.9459, 0.3917, 0.6486], ["O", 0.5099, 0.4952, 0.9675], ["O", 0.5668, 0.7361, 0.9106], ["Hf", 0.0439, 0.8566, 0.8869], ["O", 0.1523, 0.8173, 0.5892], ["O", 0.4813, 0.0035, 0.5893], ["O", 0.5369, 0.6337, 0.6422], ["O", 0.2173, 0.9822, 0.7075], ["O", 0.2168, 0.9323, 0.631], ["O", 0.989, 0.4728, 0.5904], ["O", 0.8353, 0.1899, 0.9678], ["O", 0.9469, 0.2638, 0.8797], ["O", 0.6516, 0.3263, 0.9668], ["Nb", 0.9805, 0.4591, 0.8866], ["Nb", 0.3331, 0.8606, 0.6153], ["O", 0.3392, 0.1639, 0.5903], ["O", 0.6501, 0.5288, 0.9213], ["O", 0.7244, 0.9512, 0.8719], ["Nb", 0.9032, 0.0708, 0.8891], ["Hf", 0.7272, 0.736, 0.9368], ["Hf", 0.996, 0.3216, 0.6134], ["O", 0.3633, 0.8265, 0.9171], ["O", 0.3122, 0.6655, 0.9651], ["O", 0.5275, 0.2355, 0.6916], ["O", 0.6802, 0.0309, 0.9182], ["Nb", 0.8914, 0.503, 0.6686], ["O", 0.0297, 0.015, 0.9673], ["O", 0.8452, 0.3189, 0.9258], ["O", 0.5184, 0.0588, 0.8785], ["O", 0.8065, 0.2237, 0.8131], ["O", 0.1487, 0.3181, 0.968], ["O", 0.4769, 0.922, 0.6903], ["O", 0.836, 0.1555, 0.591], ["O", 0.1292, 0.4999, 0.9196]]}, "definitions": "The barrier for holes is the channel's valence edge less the insulator's, and that for electrons is the insulator's conduction edge less the channel's. By our own rule, the glass's valence edge passes over one filled level for every 20 anions, which in oxides usually puts it 0.2 to 0.7 eV under the highest, and with nitrogen can put it further. Its conduction edge passes over up to as many empty levels that are spread over fewer than ten atoms.", "run_times": ["r²SCAN and HSE06 on the channel's crystal (8 atoms): 8 s on 16 vCPUs (Intel Xeon).", "melt, quench and vibrations of the glass with PET-MAD, 6 runs (102 atoms): 2,470 to 2,648 s each on 4 vCPUs (AMD EPYC).", "r²SCAN relaxation of the glass in the DFT code, 6 runs (102 atoms): 309 to 752 s each on 16 vCPUs (AMD EPYC, Intel Xeon).", "levels of the glass in the DFT code, once with HSE06 and twice with dielectric-dependent PBE0, 6 runs (102 atoms): 361 to 757 s each on 16 vCPUs (AMD EPYC, Intel Xeon).", "melt and quench of the insulator on the channel with PET-MAD, 10 runs (265 atoms): 871 to 1,780 s each on 16 vCPUs (AMD EPYC, Intel Xeon).", "r²SCAN relaxation of the stack in the DFT code, 10 runs (361 atoms): 284 to 570 s each on 16 vCPUs (Intel Xeon)."]}